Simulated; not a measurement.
{"formula": "Ti3NbMn2", "space_group": "P4/mmm", "property": "electric field gradients and quadrupole couplings", "method": {"name": "r²SCAN", "program": "dft", "known_error": "In our tests on 74 crystals, none a known magnet or with a U, 83 quadrupole couplings lay typically 10% from the measured ones, but small ones can be far off, and in four salts with nearly degenerate d orbitals Fe's Mössbauer splittings were mostly 1.6 to 3 times too large."}, "notes": ["The gradients are for atoms at rest. Vzz is the tensor's principal value of largest size. A coupling is the size of eQVzz/h, for the isotope's tabulated quadrupole moment Q (Stone, IAEA, INDC(NDS)-0833, 2021). A site's number counts its element's sites in the structure's order.", "The gradients are those of the magnetic state, whose order, uneven filling of the orbitals or slight distortion can give a site a gradient or an asymmetry that the structure's symmetry forbids. Where it makes a site's atoms differ, the largest is given. An NQR line leaves out the hyperfine field of that order, which would split it.", "The remaining notes are on the crystal's structure and ground state.", "r²SCAN can give a metal moments that are too large, or that the real one lacks, and can choose the wrong order."], "caution": "Some of these results are doubtful; see the notes after them.", "structure": {"cell": {"a": 3.001, "c": 9.859}, "sites": [["Ti", "1a", 0, 0, 0], ["Ti", "2g", 0, 0, 0.2981], ["Nb", "1d", 0.5, 0.5, 0.5], ["Mn", "2h", 0.5, 0.5, 0.1541]], "relaxed_in": "r²SCAN", "starting_structure": "a calculated one from the Alexandria database"}, "values": {"sites": {"Ti1": {"Vzz_1e21_V_per_m2": -0.47, "asymmetry": 0.0, "isotope": "49Ti", "quadrupole_coupling_size_MHz": 2.78, "highest_NQR_line_MHz": 0.596}, "Ti2": {"Vzz_1e21_V_per_m2": 0.65, "asymmetry": 0.0, "isotope": "49Ti", "quadrupole_coupling_size_MHz": 3.9, "highest_NQR_line_MHz": 0.837}, "Nb": {"Vzz_1e21_V_per_m2": -2.13, "asymmetry": 0.0, "Vzz_axis": "along c", "isotope": "93Nb", "quadrupole_coupling_size_MHz": 16.4, "highest_NQR_line_MHz": 2.74}, "Mn": {"Vzz_1e21_V_per_m2": 1.25, "asymmetry": 0.0, "isotope": "55Mn", "quadrupole_coupling_size_MHz": 9.98, "highest_NQR_line_MHz": 2.99}}}, "ground_state": {"method": "r²SCAN", "program": "dft", "energy_above_hull_meV_per_atom": 36, "magnetic_order": "ferrimagnetic", "kind_of_order_is_decided_in_this_method": false}, "notes_on_the_results": {"notes": ["By Löwdin's projections, Nb's d orbitals hold 4.58 electrons, and dxy + dx²−y² − (dxz + dyz)/2 − dz² is −0.03, with z along the axis of Vzz. These counts move charge from anions to cations, so they compare only between sites with like neighbours, and to about 0.03 electron. A positive imbalance makes Vzz more positive, but uneven p orbitals, which aren't counted, often outweigh it.", "At Ti1, Ti2 and Mn, a coarser mesh of k-points may change the gradient by up to a quarter, or by 0.04 × 10²¹ V/m² where it is small.", "The remaining notes are on the crystal's structure and ground state.", "The magnetic order is undecided, since the lowest states are too close to rank with confidence."]}, "run_times": {"this_property": ["r²SCAN single point with electric field gradients, 2 runs (6 atoms, spin-polarised): 24 s (2,048 k-points) and 40 s (4,332 k-points) on 16 vCPUs (AMD EPYC).", "r²SCAN single point (6 atoms, 972 k-points, spin-polarised): 85 s on 4 vCPUs (AMD EPYC).", "Together these used 23 vCPU-minutes."]}}